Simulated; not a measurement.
{"formula": "ScTi2S4", "space_group": "C2/m", "property": "magnetic ordering temperature, exchange couplings and magnons", "method": {"name": "r²SCAN linear response, with a classical Monte Carlo", "program": "The DFT code and UppASD 6.0.2"}, "notes": ["The spins are turned slightly, with all the electrons free to relax, and the energy is mapped on E = −Σ J e·e over pairs of unit vectors, so a positive J favours parallel spins.", "The model leaves out anisotropy, which can hold a collinear order against a small gain.", "The Curie–Weiss temperature is much rougher than an ordering temperature, and can have the wrong sign where couplings compete.", "A coupling's neighbours are the number of such pairs that an atom of its first site has, on average.", "The remaining notes are on the crystal's structure and ground state.", "Without a U, r²SCAN can turn an insulating sulfide or selenide with moments into a metal, as r²SCAN did GaV₄S₈ in our tests, though most such metals had no gap in HSE06 either.", "r²SCAN can give a metal moments that are too large, or that the real one lacks, and can choose the wrong order."], "caution": "Some of these results are doubtful; see the notes after them.", "structure": {"cell": {"a": 13.409, "b": 3.496, "c": 6.08, "beta": 115.44}, "sites": [["Sc", "2a", 0, 0, 0], ["Ti", "4i", 0.2561, 0, 0.2884], ["S", "4i", 0.1227, 0, 0.4594], ["S", "4i", 0.3617, 0, 0.0185]], "relaxed_in": "r²SCAN", "starting_structure": "a calculated one from the Alexandria database"}, "values": {"neel_temperature_K": null, "mean_field_temperature_K": null, "curie_weiss_temperature_K": -50, "model_keeps_the_order": false, "magnon_bandwidth_meV": null, "mean_spins_with_what_they_induce_μB": {"Ti": 0.66}, "chief_couplings": [{"pair": "Ti–Ti", "distance_Å": 3.17, "neighbours": 1, "spins": "opposed", "J_meV": 44.7}, {"pair": "Ti–Ti", "distance_Å": 3.17, "neighbours": 1, "spins": "parallel", "J_meV": -4.2}, {"pair": "Ti–Ti", "distance_Å": 3.5, "neighbours": 2, "spins": "opposed", "J_meV": -19.9}, {"pair": "Ti–Ti", "distance_Å": 3.86, "neighbours": 1, "spins": "parallel", "J_meV": -5.8}, {"pair": "Ti–Ti", "distance_Å": 3.86, "neighbours": 1, "spins": "opposed", "J_meV": 2.1}, {"pair": "Ti–Ti", "distance_Å": 5.87, "neighbours": 1, "spins": "parallel", "J_meV": -15.0}, {"pair": "Ti–Ti", "distance_Å": 5.87, "neighbours": 1, "spins": "opposed", "J_meV": 3.7}, {"pair": "Ti–Ti", "distance_Å": 6.08, "neighbours": 2, "spins": "parallel", "J_meV": 5.3}, {"pair": "Ti–Ti", "distance_Å": 6.23, "neighbours": 1, "spins": "opposed", "J_meV": -8.9}, {"pair": "Ti–Ti", "distance_Å": 8.9, "neighbours": 1, "spins": "opposed", "J_meV": 6.7}, {"pair": "Ti–Ti", "distance_Å": 8.9, "neighbours": 1, "spins": "parallel", "J_meV": -2.2}]}, "ground_state": {"method": "r²SCAN", "program": "dft", "energy_above_hull_meV_per_atom": 49, "magnetic_order": "antiferromagnetic"}, "notes_on_the_results": {"notes": ["With all its spins parallel, the crystal lies 7.3 meV per spin above this order in r²SCAN, which is far less than in the model. So its spins don't follow the model, and none of these values can be relied on.", "In this calculation it is a metal.", "All of one atom's couplings add up to: Ti −12.8 meV. In such a sum each counts as positive where it favours this order. The model fades them out between 12 and 24 Å, and each sum is of the faded ones, though the chief couplings are given whole. Couplings that aren't listed change these sums markedly. Pairs that the crystal's symmetry relates have different couplings in this order, which no Heisenberg model on a rigid lattice would give. One cause may be that the order strains the cell, so that the pairs' lengths differ from those listed by up to 0.04 Å. The couplings are therefore averaged, and then add up to: Ti +110 meV. In the model, parallel spins lie 61 meV per spin above this order, with the structure held.", "In the model this order is stable against every small turn, so no spiral, canting or other order lies lower. That is for the averaged couplings. With those that were calculated, a small turn lowers this order's energy markedly, so a canted state or another order may lie lower.", "In a classical Monte Carlo (UppASD) it orders at 310 K, against 424 K in mean field. Moments this small change their size as they turn, which the model leaves out, so the temperatures may be wrong by a factor of two or more. Couplings that oppose this order cancel 33% of those that favour it. The Monte Carlo's figure is sensitive to errors in that share.", "Magnons, by UppASD's linear spin-wave theory without anisotropy: their band is 446 meV wide, and long waves travel at 200 km/s in the fastest direction. The long waves' speed in the slowest direction couldn't be settled. But the long waves depend too much on distant couplings for that to be given as a value. The higher magnons would be broadened by the electrons' spin flips. The model holds these small moments at a fixed size, so its magnons may be far off.", "Since the couplings that were calculated leave this order far from stable, neither its ordering temperatures nor its magnons count as values.", "The response is on a k-mesh of 336 points, with a smearing of 0.1 eV.", "A metal's distant couplings converge slowly. In our test on 142 metals of up to 16 atoms, by the force theorem, a k-mesh 1.5 times as fine, with the couplings faded out by 36 Å, changed the mean-field temperature by a median 1%. It changed those stiffnesses and magnon speeds that we would give as values by a median 3%, and one in ten by over 14%, and it reversed the order's stability against small turns in 9 of the metals.", "The remaining notes are on the crystal's structure and ground state.", "In its magnetic order, a distortion strains the crystal by up to 0.3% and shifts atoms by up to 0.03 Å, which is averaged out in the structure that is given."]}, "run_times": {"this_property": ["r²SCAN single point (14 atoms, 64 k-points, spin-polarised, light settings): 7 s on 16 vCPUs (AMD EPYC).", "r²SCAN single point with exchange couplings (14 atoms, 336 k-points, spin-polarised): 24 min on 16 vCPUs (Intel Xeon).", "UppASD, classical Heisenberg Monte Carlo temperature scan with the model's ground state and spin waves (4 spins and 1,750 couplings per cell, supercells of some thousands of spins): 8.2 min on 2 vCPUs (AMD EPYC).", "Together these used 6.8 vCPU-hours."]}}